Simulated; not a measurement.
{"formula": "CsYbSe2", "space_group": "P6_3/mmc", "property": "lattice thermal conductivity", "of": {"temperature_K": 600}, "method": {"name": "the phonons' Boltzmann equation with three-phonon, four-phonon and isotope scattering but none by electrons or spins, and wave-like tunnelling between branches, on forces from r²SCAN+rVV10", "program": "The DFT code, phono3py 4.13 and FourPhonon 1.3, with our own scripts for the force constants", "known_error": "In our tests near 300 K, some in PBEsol, crystals that were too anharmonic for this method or had imaginary modes came out at 0.3 to 4 times the measured value."}, "notes": ["The supercells' electrons are smeared by 0.2 eV, which weakens any anomaly that comes from the Fermi surface.", "Wavevectors q are in the reciprocal axes of the conventional cell.", "The values leave out spin–orbit coupling.", "The remaining notes are on the crystal's structure and ground state.", "r²SCAN binds trivalent Yb too weakly, by about 0.6 eV for each Yb atom beyond its usual error, and divalent YbCl₂ by 0.4, in our tests against measurement. It also puts Yb's filled 4f levels too high, which narrows the gap of a compound of divalent Yb or closes it.", "r²SCAN+rVV10 can give a metal moments that are too large, or that the real one lacks, and can choose the wrong order."], "caution": "Some of these results are doubtful; see the notes after them.", "values": {"conductivity_W_per_m_K": null}, "structure": {"cell": {"a": 4.2, "c": 16.443}, "sites": [["Cs", "2c", "1/3", "2/3", 0.25], ["Yb", "2a", 0, 0, 0], ["Se", "4f", "1/3", "2/3", 0.5915]], "relaxed_in": "r²SCAN+rVV10", "starting_structure": "a measured one from the Crystallography Open Database"}, "ground_state": {"method": "r²SCAN+rVV10", "program": "dft", "energy_above_hull_meV_per_atom": 1, "magnetic_order": "antiferromagnetic"}, "notes_on_the_results": {"notes": ["The conductivity isn't settled, since in displacements as large as thermal motion's at 600 K the cubic forces are 32.1% of the harmonic ones, and we trust force constants of the lattice at rest only up to 30%. Its phonons' widths are on average 3.1% of their frequencies. The fitted force constants give no imaginary phonon.", "The solution itself came to 1.29 W/(m K), as a mean over directions. That and the figures below may be far off, and count as no values. In our tests, crystals that were too anharmonic mostly came out at 0.4 to 0.9 times their measured conductivities, but CuI at 4 times. The force constants were fitted to the forces in 40 randomly displaced supercells, without the long-range forces of Born charges, which need a gap.", "By direction, the solution came to 1.46 W/(m K) in the plane of a and b, and 0.97 along c.", "The forces are those of the antiferromagnetic state that was calculated, at 0 K. Its spins then have less symmetry than the crystal, so the fit averages the force constants over their domains, and misses the harmonic forces by 0.7%. Heat that the spins carry is left out, and so is their scattering of phonons. That scattering would lower the lattice's part, above all where the spins are disordered. In r²SCAN+rVV10 the crystal has no gap, or one of under 0.1 eV. Heat that electrons carry, which is most of a good metal's, is left out, and so is their scattering of phonons. In our test, InAs, InSb and black phosphorus, whose calculated gaps are under 0.1 eV, came within 13% of their measured conductivities. Cu, TiC and θ-TaN came within 15% of the lattice's part in published calculations that have that scattering, but W was 4 times as high. Al was about 2 to 3.5 times as high as published even without it. TiN, HfN, TaC and NbC, which were checked for their high values, were 4 to 9 times as high as published lattice parts.", "The heat capacity is 1.31 MJ/(m³ K). In displacements as large as classical thermal motion's, the cubic forces are 32% of the harmonic ones. The strongest bonds set that figure, which says little of a loosely held atom. Over all the modes, most of which carry little heat, the phonons' widths are on average 3.1% of their frequencies, and would be 2.0% without four-phonon scattering. Four-phonon collisions make 17% of the scattering of those that carry the heat.", "Half of the heat is carried by phonons below 41 cm⁻¹, and nine tenths below 73, in a spectrum that reaches 173 and whose widest gap runs from 101 to 122. Half is carried by free paths of over 12 nm, in modes that hold 2.7% of the heat capacity. Half is carried by phonons that are faster than 1.6 km/s, and half by those that live longer than 8.0 ps. These medians follow whichever modes still carry the heat, so more scattering can raise them.", "By frequency, in steps of 10 cm⁻¹ from zero, the shares of the heat are 3, 14, 12, 18, 22, 13, 5, 5 and 3%, with 4% above 90. By branch, counted from the lowest at each wavevector, the first 6 carry 21, 13, 23, 9, 11 and 5%, and the other 18 together 19%.", "These are the 8 modes with the largest shares of the heat on this mesh of 1,445 wavevectors, each with its number of equivalent wavevectors, its frequency, speed and lifetime, and their joint share: branch 3 at q = (1/17, 0, 0), ×6, 16 cm⁻¹, 3.0 km/s, 40 ps, 4.0%; branch 1 at q = (1/17, 0, 1/5), ×12, 12 cm⁻¹, 1.8 km/s, 56 ps, 3.1%; branch 1 at q = (1/17, 0, 0), ×6, 9 cm⁻¹, 1.6 km/s, 81 ps, 2.4%; branch 3 at q = (1/17, 0, 1/5), ×12, 22 cm⁻¹, 3.2 km/s, 9.1 ps, 1.6%; branch 5 at q = (2/17, 1/17, 1/5), ×24, 43 cm⁻¹, 2.4 km/s, 10 ps, 1.6%; branch 3 at q = (1/17, 1/17, 0), ×6, 28 cm⁻¹, 2.8 km/s, 24 ps, 1.5%; branch 3 at q = (0, 0, 1/5), ×2, 14 cm⁻¹, 3.4 km/s, 40 ps, 1.3%; branch 3 at q = (2/17, 0, 0), ×6, 32 cm⁻¹, 2.9 km/s, 22 ps, 1.3%. The modes nearest Γ also stand for the longer waves that the mesh misses, so their shares, and those of the lowest frequencies, depend on the mesh. The four-phonon rates are sampled at random, so the lifetime and share of a mode that is scattered mostly that way can be far off.", "It would be 23% higher without four-phonon scattering, the same with one isotope of each element, and 3% lower by relaxation times, which treat every collision as resisting the flow. Tunnelling between modes gives 6% of it, or 0.08 W/(m K), which is left out of the shares of the heat above. Our own correction for the longest sound waves, which phono3py's mesh samples poorly, gives 6% of the conductivity. In grains of 100 nm, whose walls scatter every phonon, it is 1.07 W/(m K), or 83% as much. That includes 0.08 W/(m K) of tunnelling, which was calculated again with the walls' scattering added to the modes' widths. Of the heat in those grains, tunnelling aside, half is carried below 44 cm⁻¹ and nine tenths below 78, and the lowest three branches carry 52%. With tunnelling, the conductivity within such a grain is 1.21 W/(m K) along a, 1.21 along b and 0.80 along c. Tunnelling isn't calculated again for the mean values without four-phonon scattering and with one isotope of each element, but is held at 0.08 W/(m K).", "By the fitted force constants, the lowest optical mode at Γ is 31 cm⁻¹, moving the atoms mostly perpendicular to c, with 58% of its kinetic energy on Yb and 42% on Se; and the lowest mode of the waves that double the cell, at A, is 19 cm⁻¹, moving the atoms mostly perpendicular to c, with 41% of its kinetic energy on Yb, 35% on Se and 24% on Cs. Under 40 cm⁻¹ the fit can be off by tens of cm⁻¹, and can hide a weak instability. A mode can be low because its atoms are heavy, so these shares needn't show which atom is held most loosely.", "Its harmonic spectrum, by frozen waves, isn't settled, since shifts of the atoms by about 0.003 Å changed the energy or the moments by more than harmonic forces allow. So its stability isn't known, and the same may have spoilt the numbers here.", "The remaining notes are on the crystal's structure and ground state.", "With an open 4f shell on Yb, the crystal may really have a gap: in our tests r²SCAN left none in NaYbS₂, to which HSE06 gave 2.2 eV."]}, "run_times": {"this_property": ["Drawing of randomly displaced supercells: 1 s on 4 vCPUs (Intel Xeon).", "r²SCAN+rVV10 single point, 44 runs (spin-polarised): from 2.0 min (48 atoms, 18 k-points) to 8.6 min (80 atoms, 18 k-points) on 16 vCPUs, summing to 3.0 h.", "phono3py and FourPhonon, phonon Boltzmann transport with three-phonon scattering and randomly sampled four-phonon processes, after a fit of force constants to given forces (8 atoms, 1,445 three-phonon q-points): 6.3 min on 16 vCPUs (AMD EPYC).", "Together these used 50 vCPU-hours."]}}